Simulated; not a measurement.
{"formula": "TlZnRuF6", "space_group": "Imma", "property": "band gap", "method": {"name": "HSE06, without phonons or spin–orbit coupling", "program": "dft", "known_error": "In our one test on a magnet of a 4d or 5d metal HSE06's gap was about 2 eV wider than the measured one, and in 44 magnetic insulators of 3d metals it missed by 0.7 eV on average."}, "notes": ["Spin–orbit coupling, which is left out, may narrow this gap.", "In our tests on 202 insulators with thallium, it took 0.15 eV off the gap in the median, and up to 1.0.", "Excitations within a partly filled d shell can absorb light far below this gap.", "An atomic sphere holds only a third to three quarters of a 4d or 5d ion's spin.", "Coordinates of k are in the reciprocal axes of the conventional cell.", "The remaining notes are on the crystal's structure and ground state.", "The magnetic orders were compared without spin–orbit coupling, which is strong on Ru, and can change which is lowest.", "r²SCAN can choose the wrong magnetic order, or give one to a crystal that really has none."], "values": {"band_gap_eV": 2.59, "gap_type": "indirect, but nearly direct", "valence_top_at": "zone-boundary point k = (0, 0, 1)", "conduction_bottom_at": "Γ", "least_direct_gap_eV": 2.61, "least_direct_gap_at": "Γ", "band_gap_with_spin_orbit_eV": null, "sizes_of_the_largest_moments_within_atomic_spheres_μB": {"Ru": 0.65}}, "structure": {"cell": {"a": 7.236, "b": 7.398, "c": 10.476}, "sites": [["Tl", "4e", 0, 0.25, 0.5914], ["Zn", "4c", 0.25, 0.25, 0.25], ["Ru", "4a", 0, 0, 0], ["F", "4e", 0, 0.25, 0.3222], ["F", "4e", 0, 0.25, 0.9194], ["F", "16j", 0.201, 0.0478, 0.1227]], "relaxed_in": "r²SCAN", "starting_structure": "a calculated one from the Alexandria database"}, "ground_state": {"method": "r²SCAN", "program": "dft", "energy_above_hull_meV_per_atom": 44, "band_gap_eV": 0.73, "band_gap_with_spin_orbit_eV": 0.7, "magnetic_order": "antiferromagnetic"}, "notes_on_the_results": {"notes": ["HSE06 with spin–orbit coupling isn't set up here for magnets. The change that the coupling makes in r²SCAN would leave a gap of 2.56 eV, but what it does to this partly filled shell there needn't hold in HSE06."]}, "run_times": {"this_property": ["HSE06 single point with band energies (18 atoms, 3×3×3 k-mesh, bands at 6 k-points, spin-polarised): 79 s on 16 vCPUs (Intel Xeon)."]}}